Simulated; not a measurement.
{"formula": "ScSe2", "space_group": "C2/m", "property": "large polarons", "method": {"name": "r²SCAN, by Fröhlich's model and Feynman's solution of it, from the band masses, the Born charges and the vibrations at Γ", "program": "dft", "known_error": "In our tests on six simple semiconductors and halides, the electrons' coupling lay within 20% of the value that follows from measurements in five (listed by Devreese, arXiv:cond-mat/0004497) and was half of it in CuCl (whose measured phonon we took from memory), and holes, edges of d or f bands and compounds of Pb, Bi or Po weren't tested."}, "notes": ["Spin–orbit coupling is left out. Where an edge is made of the levels of Se, other than s levels, it can change that carrier's mass severalfold, and the other values change with the mass.", "Masses are in electron masses, at the polar phonons' energy from each band edge, and α is the Fröhlich coupling. The model leaves out short-range forces, which can trap a carrier whatever its α.", "Here k is in the reciprocal vectors of the cell that is given."], "caution": "Some of these results are doubtful; see the notes after them.", "structure": {"cell": {"a": 14.258, "b": 3.891, "c": 5.368, "beta": 99.61}, "sites": [["Sc", "4i", 0.1761, 0, 0.2168], ["Se", "4i", 0.1872, 0, 0.7228], ["Se", "4i", 0.459, 0, 0.7884]], "relaxed_in": "r²SCAN", "starting_structure": "a calculated one from the Alexandria database"}, "values": {"electron_frohlich_coupling": 0.825, "electron_polaron_binding_meV": 28, "electron_polaron_mass_m_e": 0.58, "hole_frohlich_coupling": 0.797, "hole_polaron_binding_meV": 27, "hole_polaron_mass_m_e": 0.5, "mean_longitudinal_polar_phonon_meV": 33}, "ground_state": {"method": "r²SCAN", "program": "dft", "energy_above_hull_meV_per_atom": 58, "magnetic_order": "none"}, "notes_on_the_results": {"notes": ["ε∞ is 8.92 and ε₀ is 17.9, and 1/ε∞ − 1/ε₀, as a mean over directions, is 0.0553. The longitudinal polar modes that screen most lie at about 35 meV.", "Electrons, at a point near k = (0, 0.33, 0): the conductivity mass is 0.49, and α uses ⟨√m⟩² = 0.54. Summed over the polar modes, α is 0.82, and with a mean phonon of 33 meV the length √(ħ/2mω) is 14.6 Å. The polaron is bound by 27.8 meV, and its mass is 0.58. With the band's anisotropy, the coupling is taken to add to the polaron's mass as α = 0.91 would in a round band. By direction and band, the masses run from about 0.29 to 1.2 or more, so one mass stands for them only roughly.", "Holes, at the zone-boundary point k = (1, 0, 0): the conductivity mass is 0.42, and α uses ⟨√m⟩² = 0.52. Summed over the polar modes, α is 0.80, and with a mean phonon of 33 meV the length √(ħ/2mω) is 14.9 Å. The polaron is bound by 26.9 meV, and its mass is 0.50. With the band's anisotropy, the coupling is taken to add to the polaron's mass as α = 1.03 would in a round band. By direction and band, the masses run from about 0.22 to 2.7 or more, so one mass stands for them only roughly.", "With so narrow a calculated gap, ε∞ and a light band's mass can be far off, and the polarons' values with them.", "The remaining notes are on the crystal's structure and ground state.", "In r²SCAN, a gap as narrow as this crystal's is often half the real one, or less."]}, "run_times": {"this_property": ["r²SCAN DFPT Γ-point phonons, permittivity and Born charges with their ground state (6 atoms, 162 k-points, further k-points of its own for the field's response): 33 s on 16 vCPUs (AMD EPYC).", "r²SCAN single point with band energies, 2 runs (6 atoms, 162 k-points): 15 s (bands at 105 k-points) and 18 s (bands at 197 k-points) on 4 vCPUs (AMD EPYC).", "Together these used 11 vCPU-minutes."]}}